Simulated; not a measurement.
{"material": "amorphous Ti₀.₇La₀.₃O₁.₅₉N₀.₁₈ on Si", "family": "amorphous insulators on silicon, germanium and other cubic channels", "design": {"channel": "Si", "host": "Ti", "guest": "La", "share": 0.3, "nitrogen": 0.1}, "what": "one cell of amorphous Ti₀.₇La₀.₃O₁.₅₉N₀.₁₈", "formula": "La11Ti26N7O58", "method": "Quenched from the melt with the learned potential PET-MAD, which also gave the vibrations, and relaxed with its cell in r²SCAN (our DFT code). The gap with vibrations is from one snapshot, so its difference from the gap at rest is noisy. A gap is at Γ. It passes over one filled level for every 20 anions, and up to as many empty ones that are spread over fewer than ten atoms. Our DFT code is version 0.2.0, and VASP is version 6.6.1, in our patched build r10. PET-MAD gives forces in two ways, as the gradient of its energy and by a quicker direct prediction, which needn't agree with it. This cell was quenched with the gradient, and the glasses in the method's own check against measurements with the direct forces. The optical permittivity is from r²SCAN in VASP.", "check_against_measurements": {"summary": "This method failed its check, against internal photoemission from one group on 12 channels and photoemission from seven groups on silicon. Between channels, a change in the insulator's conduction edge over the channel's valence edge was 0.68 eV off (root mean square), where 0.5 was allowed and predicting no change gives 0.70. A change of insulator was 0.69 eV off for electrons, against 0.64, and 0.87 for holes, against 0.92. Without silica, both were about twice as far off as predicting no change. Against internal photoemission, the conduction edges of insulators other than silica lay 0.5 eV too low on silicon, on average, and 0.5 eV too high on germanium. Barriers for holes were 0.7 eV too high on average, and Al₂O₃'s and HfO₂'s on silicon 0.9 to 2.3 eV too high. Nine of the alloy channels weren't compared, SiGe among them. The channel's gap, which the barrier for electrons subtracts, is unchecked, as are the density, the permittivity and the bonds.", "properties": {}}, "caveats": ["By our own rule, a cell is partly crystallised if its cations' strongest Bragg peak is over half a perfect crystal's. Glassy ones have 0.15 to 0.4 of it, and some lie between.", "The hybrid's gaps of these glasses can miss those of real films by about 2 eV either way. Silica's is 9.9 eV against a measured 8.9 (Afanas'ev and Stesmans, 2000)."], "quench_ps": 13.8, "partly_crystallised": false, "density_g_cm3": 4.516, "optical_permittivity_zz": 4.898, "gap_ev": {"r2scan": 2.994, "hse06": 4.033, "dielectric_dependent_pbe0": 4.386, "dielectric_dependent_pbe0_with_vibrations": 4.233}, "cations": {"La": {"anions_around": 7.091, "median_bond_angstrom": 2.479}, "Ti": {"anions_around": 5.346, "median_bond_angstrom": 1.935}}, "largest_force_left_ev_angstrom": 0.022, "structure_from_learned_potential": {"lattice_angstrom": [[11.177, 0.0, 0.0], [0.0, 11.177, 0.0], [0.0, 0.0, 11.177]], "sites_fractional": [["La", 0.034, 0.2709, 0.8723], ["O", 0.4292, 0.7637, 0.1751], ["Ti", 0.8569, 0.5262, 0.8307], ["O", 0.354, 0.4552, 0.4647], ["Ti", 0.5794, 0.9904, 0.9846], ["O", 0.5124, 0.6988, 0.8869], ["O", 0.2232, 0.9833, 0.1269], ["Ti", 0.7862, 0.0455, 0.1564], ["O", 0.2401, 0.4793, 0.035], ["O", 0.8381, 0.3722, 0.88], ["N", 0.5585, 0.3646, 0.7464], ["La", 0.8853, 0.9094, 0.8283], ["O", 0.1871, 0.7439, 0.1694], ["O", 0.038, 0.858, 0.9822], ["O", 0.965, 0.8168, 0.4037], ["Ti", 0.4351, 0.3573, 0.8594], ["Ti", 0.464, 0.1236, 0.4518], ["Ti", 0.7089, 0.9804, 0.5708], ["La", 0.2537, 0.3184, 0.6169], ["La", 0.6001, 0.2917, 0.1767], ["O", 0.9348, 0.2648, 0.4602], ["Ti", 0.7687, 0.2101, 0.4249], ["O", 0.7678, 0.65, 0.2802], ["O", 0.3119, 0.2166, 0.1686], ["Ti", 0.3107, 0.8323, 0.0951], ["O", 0.9259, 0.1062, 0.7447], ["O", 0.8426, 0.8815, 0.618], ["O", 0.0495, 0.0331, 0.4849], ["Ti", 0.986, 0.1416, 0.5975], ["La", 0.9476, 0.3575, 0.2458], ["O", 0.0368, 0.291, 0.6568], ["Ti", 0.6724, 0.7044, 0.9227], ["Ti", 0.9102, 0.7468, 0.5586], ["La", 0.6998, 0.2132, 0.821], ["O", 0.51, 0.3681, 0.0009], ["O", 0.1752, 0.1113, 0.6499], ["O", 0.7606, 0.4301, 0.1592], ["La", 0.6037, 0.8073, 0.2935], ["La", 0.0912, 0.6419, 0.0053], ["O", 0.8908, 0.0455, 0.0157], ["Ti", 0.4385, 0.8291, 0.5731], ["O", 0.3555, 0.8604, 0.734], ["N", 0.7045, 0.5966, 0.794], ["Ti", 0.2154, 0.3486, 0.126], ["O", 0.6715, 0.1337, 0.0435], ["O", 0.4424, 0.0322, 0.2949], ["N", 0.4544, 0.6669, 0.6509], ["O", 0.6456, 0.6454, 0.0746], ["Ti", 0.2939, 0.0707, 0.2569], ["Ti", 0.3647, 0.7091, 0.7944], ["O", 0.7775, 0.6681, 0.5147], ["O", 0.486, 0.262, 0.3517], ["N", 0.6003, 0.508, 0.5639], ["O", 0.9668, 0.5511, 0.1539], ["O", 0.6871, 0.8732, 0.9068], ["Ti", 0.075, 0.603, 0.6967], ["O", 0.8433, 0.0693, 0.5005], ["O", 0.6282, 0.105, 0.4645], ["O", 0.9495, 0.7132, 0.7386], ["Ti", 0.9316, 0.9694, 0.3664], ["Ti", 0.0567, 0.998, 0.0546], ["O", 0.4542, 0.2358, 0.5785], ["N", 0.3828, 0.7428, 0.4465], ["O", 0.8952, 0.5015, 0.6605], ["O", 0.5163, 0.111, 0.8735], ["O", 0.4257, 0.9419, 0.0016], ["O", 0.406, 0.4315, 0.2161], ["O", 0.5937, 0.8679, 0.5196], ["Ti", 0.4585, 0.589, 0.4855], ["O", 0.7805, 0.9429, 0.3069], ["La", 0.4355, 0.575, 0.0608], ["La", 0.3191, 0.0506, 0.8365], ["O", 0.0347, 0.5058, 0.8417], ["Ti", 0.5956, 0.3373, 0.5748], ["N", 0.2735, 0.1759, 0.4127], ["Ti", 0.5598, 0.5458, 0.7294], ["O", 0.2089, 0.6517, 0.7645], ["O", 0.1172, 0.4804, 0.5743], ["O", 0.0727, 0.6994, 0.5557], ["Ti", 0.7252, 0.5461, 0.4192], ["O", 0.2924, 0.2724, 0.8215], ["O", 0.8986, 0.4892, 0.4135], ["Ti", 0.9659, 0.4171, 0.5475], ["O", 0.123, 0.085, 0.9319], ["O", 0.984, 0.0189, 0.2193], ["O", 0.0698, 0.2949, 0.0793], ["N", 0.7848, 0.1836, 0.26], ["O", 0.6854, 0.0266, 0.7144], ["O", 0.2965, 0.7336, 0.9645], ["O", 0.6488, 0.9385, 0.1306], ["La", 0.175, 0.7394, 0.3725], ["O", 0.1757, 0.3843, 0.2807], ["O", 0.5681, 0.5991, 0.3599], ["Ti", 0.2206, 0.0448, 0.498], ["O", 0.3819, 0.9996, 0.5443], ["O", 0.6947, 0.3634, 0.4095], ["O", 0.402, 0.5137, 0.8331], ["Ti", 0.8035, 0.583, 0.1359], ["O", 0.7335, 0.263, 0.614], ["O", 0.8498, 0.6422, 0.9668], ["Ti", 0.3445, 0.3484, 0.3349], ["O", 0.22, 0.9441, 0.3617]]}, "structure_after_r2scan": {"lattice_angstrom": [[11.086, -0.037, 0.069], [-0.037, 11.218, -0.043], [0.069, -0.043, 11.232]], "sites_fractional": [["La", 0.0371, 0.2664, 0.8714], ["O", 0.425, 0.7634, 0.177], ["Ti", 0.858, 0.5197, 0.8331], ["O", 0.3541, 0.4542, 0.4645], ["Ti", 0.5821, 0.9883, 0.9866], ["O", 0.5161, 0.7019, 0.8858], ["O", 0.2221, 0.9834, 0.1275], ["Ti", 0.7876, 0.0447, 0.1586], ["O", 0.2421, 0.4781, 0.0342], ["O", 0.84, 0.3666, 0.8802], ["N", 0.5555, 0.3662, 0.7464], ["La", 0.8878, 0.9102, 0.825], ["O", 0.1819, 0.7458, 0.167], ["O", 0.0398, 0.8573, 0.9765], ["O", 0.9634, 0.8155, 0.4024], ["Ti", 0.4307, 0.364, 0.86], ["Ti", 0.4634, 0.1235, 0.4489], ["Ti", 0.708, 0.9802, 0.5679], ["La", 0.2544, 0.3162, 0.6155], ["La", 0.6007, 0.292, 0.1734], ["O", 0.9363, 0.2648, 0.4581], ["Ti", 0.7681, 0.2109, 0.4226], ["O", 0.7684, 0.6483, 0.2821], ["O", 0.3107, 0.2193, 0.1749], ["Ti", 0.3102, 0.8334, 0.0946], ["O", 0.9233, 0.1082, 0.7458], ["O", 0.8437, 0.8849, 0.6142], ["O", 0.0478, 0.0275, 0.4918], ["Ti", 0.9816, 0.142, 0.5966], ["La", 0.9479, 0.3609, 0.247], ["O", 0.0353, 0.2903, 0.6552], ["Ti", 0.6752, 0.7043, 0.9249], ["Ti", 0.9093, 0.747, 0.559], ["La", 0.6978, 0.2121, 0.8191], ["O", 0.508, 0.368, 0.9994], ["O", 0.1775, 0.1125, 0.6514], ["O", 0.7602, 0.4309, 0.1571], ["La", 0.6021, 0.8055, 0.2941], ["La", 0.0913, 0.6418, 0.0031], ["O", 0.8932, 0.0436, 0.0161], ["Ti", 0.4381, 0.8285, 0.5739], ["O", 0.3565, 0.8623, 0.7355], ["N", 0.7056, 0.5933, 0.7975], ["Ti", 0.2153, 0.349, 0.1261], ["O", 0.6733, 0.1312, 0.0452], ["O", 0.4411, 0.0323, 0.2938], ["N", 0.4558, 0.6694, 0.6515], ["O", 0.6456, 0.6487, 0.0771], ["Ti", 0.2913, 0.0694, 0.2581], ["Ti", 0.3653, 0.7114, 0.7956], ["O", 0.7753, 0.6688, 0.5175], ["O", 0.4854, 0.2615, 0.3497], ["N", 0.601, 0.5072, 0.5649], ["O", 0.968, 0.5528, 0.1558], ["O", 0.6932, 0.8728, 0.9076], ["Ti", 0.0748, 0.605, 0.6941], ["O", 0.8425, 0.0729, 0.4994], ["O", 0.628, 0.1048, 0.4635], ["O", 0.9499, 0.7176, 0.7343], ["Ti", 0.9312, 0.9676, 0.3674], ["Ti", 0.056, 0.9959, 0.0525], ["O", 0.4552, 0.2352, 0.5766], ["N", 0.3812, 0.7415, 0.4486], ["O", 0.8942, 0.5011, 0.6623], ["O", 0.5191, 0.1066, 0.8768], ["O", 0.4262, 0.9406, 0.0031], ["O", 0.4082, 0.4338, 0.216], ["O", 0.5938, 0.866, 0.5168], ["Ti", 0.4564, 0.5885, 0.4872], ["O", 0.7781, 0.9436, 0.3115], ["La", 0.4367, 0.577, 0.0611], ["La", 0.322, 0.0521, 0.8352], ["O", 0.0343, 0.5073, 0.8395], ["Ti", 0.596, 0.3378, 0.5774], ["N", 0.2714, 0.1759, 0.415], ["Ti", 0.5614, 0.5483, 0.7287], ["O", 0.2081, 0.6573, 0.763], ["O", 0.1183, 0.4797, 0.5776], ["O", 0.0713, 0.6952, 0.5503], ["Ti", 0.7256, 0.5459, 0.4217], ["O", 0.2909, 0.2736, 0.8224], ["O", 0.8998, 0.4907, 0.417], ["Ti", 0.9659, 0.4162, 0.5487], ["O", 0.1257, 0.0837, 0.9313], ["O", 0.9829, 0.014, 0.2192], ["O", 0.0696, 0.2945, 0.0793], ["N", 0.7859, 0.1839, 0.2591], ["O", 0.6811, 0.0263, 0.7106], ["O", 0.298, 0.732, 0.9655], ["O", 0.6514, 0.9368, 0.1316], ["La", 0.1723, 0.7386, 0.3682], ["O", 0.1738, 0.388, 0.2789], ["O", 0.5676, 0.5988, 0.3637], ["Ti", 0.2201, 0.044, 0.5001], ["O", 0.3815, 0.9984, 0.5415], ["O", 0.6961, 0.3635, 0.4086], ["O", 0.4024, 0.5194, 0.8337], ["Ti", 0.8047, 0.5833, 0.1368], ["O", 0.7352, 0.2654, 0.6141], ["O", 0.8519, 0.6379, 0.9673], ["Ti", 0.3449, 0.3481, 0.3318], ["O", 0.2174, 0.9462, 0.3609]]}, "run_times": ["r²SCAN and HSE06 on the channel's crystal in our DFT code (8 atoms): 26 s on 16 vCPUs (Intel Xeon).", "melt and quench of the insulator on the channel with PET-MAD, 10 runs (214 atoms): 973 to 1,450 s each on 16 vCPUs (AMD EPYC, Intel Xeon).", "r²SCAN relaxation of the stack in our DFT code, 10 runs (214 atoms): 121 to 235 s each on 16 vCPUs (AMD EPYC, Intel Xeon).", "melt, quench and vibrations of the glass with PET-MAD, on its energy's gradient, 6 runs (102 atoms): 3,514 to 3,897 s each on 4 vCPUs (AMD EPYC).", "r²SCAN relaxation of the glass in our DFT code, 6 runs (102 atoms): 158 to 529 s each on 16 vCPUs (AMD EPYC).", "levels of the glass in our DFT code, once with HSE06 and twice with dielectric-dependent PBE0, 6 runs (102 atoms): 298 to 907 s each on 16 vCPUs (AMD EPYC, Intel Xeon)."]}